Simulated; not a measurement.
{"formula": "Ca3Al2Si3O12", "space_group": "Ia-3d", "property": "relaxed structure and ground state", "method": {"name": "B3LYP", "program": "dft", "in_general": "The crystal is relaxed with density functional theory in a plane-wave PAW code, using B3LYP, a hybrid functional that was fitted to molecules, with a fifth of exact exchange, with spin. DFT starts from a learned potential's guess (PET-MAD or PET-OMat) where that lies near the starting structure, and from the starting structure too where the guess goes far. A few collinear magnetic orders are tried wherever a moment survives, and the relaxation keeps the starting symmetry unless such an order lowers it. All this is at 0 K, for perfectly ordered crystals, without zero-point energy, spin–orbit coupling, a Hubbard U or long-range dispersion forces. Here r²SCAN relaxes each crystal first and searches its magnetic orders. B3LYP then relaxes it again on a coarser k-mesh, and its energy is corrected to the usual mesh by the change that r²SCAN shows between the two. In HSE06, where we tested it, that leaves an error of about 2 meV per atom in an insulator, and up to 20 in a metal. Where both functionals give a crystal no moments and a gap of over 0.15 eV, and r²SCAN shows that the coarser mesh displaces its structure, that is corrected in the same way."}, "structure": {"cell": {"a": 11.926}, "sites": [["Ca", "24c", 0.125, 0, 0.25], ["Al", "16a", 0, 0, 0], ["Si", "24d", 0.375, 0, 0.25], ["O", "96h", 0.0384, 0.0441, 0.6515]], "relaxed_in": "B3LYP", "starting_structure": "a measured one from the Crystallography Open Database", "before_relaxation": {"space_group": "Ia-3d", "cell": {"a": 11.847}, "sites": [["Ca", "24c", 0.125, 0, 0.25], ["Al", "16a", 0, 0, 0], ["Si", "24d", 0.375, 0, 0.25], ["O", "96h", 0.0382, 0.0453, 0.6514]]}}, "values": {"volume_Å3_per_atom": 10.6, "density_g_per_cm3": 3.53, "formation_energy_eV_per_atom": -3.302, "band_gap_eV": 7.28, "least_direct_gap_eV": 7.28, "magnetic_order": "none"}, "measured": ["Measured at 293 K: a = 11.847 Å (Geiger and Armbruster, American Mineralogist 82, 740, 1997; COD 9001868). The relaxed volume is 2.0% larger. In the measured cell, the relaxed fractional coordinates put every atom within 0.02 Å of its measured place."], "notes_on_the_results": {"notes": ["Relaxed Ca₃Al₂Si₃O₁₂: space group Ia-3d, 80 atoms in the primitive cell, 10.60 Å³ per atom, 3.53 g/cm³", "Neighbours: Ca has 8 O (4 at 2.34 and 4 at 2.52 Å). Al has 6 O at 1.94 Å [AlO₆ octahedron]. Si has 4 O at 1.65 Å [SiO₄ tetrahedron, angles 102 to 113°]. O has 1 Si at 1.65 Å, 1 Al at 1.94 Å (Si–O–Al 137°) and 2 Ca at 2.34 and 2.52 Å. The shortest Ca–Si distance is 2.98 Å, Ca–Al 3.33 Å, Al–Si 3.33 Å, Ca–Ca 3.65 Å and Si–Si 3.65 Å.", "Formation energy: −3.302 eV per atom, from fcc Ca (space group Fm-3m), fcc Al (space group Fm-3m), Si (space group Fd-3m) and O₂ molecules.", "Magnetism: no moments.", "r²SCAN had relaxed the crystal to 10.39 Å³ per atom.", "Band gap (B3LYP): 7.28 eV, direct, at Γ. On this structure r²SCAN's gap is 5.72 eV, and direct."]}, "run_times": {"this_calculation": ["The learned potential PET-MAD, first guess at the structure, which DFT may not use (80 atoms): 11 s on 4 vCPUs (Intel Xeon).", "r²SCAN single point, 3 runs (80 atoms): from 18 s (2×2×2 k-mesh) to 98 s (3×3×3 k-mesh, spin-polarised) on 4 vCPUs (Intel Xeon), summing to 3.2 min.", "r²SCAN single point (80 atoms, 4×4×4 k-mesh): 13 s on 16 vCPUs (AMD EPYC).", "r²SCAN relaxation (80 atoms, 3×3×3 k-mesh, 4 steps): 10 s on 16 vCPUs (AMD EPYC).", "B3LYP relaxation (80 atoms, 2×2×2 k-mesh, 5 steps): 84 s on 32 vCPUs (AMD EPYC).", "r²SCAN single point with band energies, 3 runs (80 atoms, 3×3×3 k-mesh): from 9 s (bands at 2 k-points) to 31 s (bands at 8 k-points) on 16 vCPUs (AMD EPYC), summing to 56 s.", "B3LYP single point (80 atoms, 2×2×2 k-mesh): 24 s on 16 vCPUs (AMD EPYC).", "Together these used 86 vCPU-minutes."]}}